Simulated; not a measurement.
{"formula": "KTl5Br6", "space_group": "C2/m", "property": "band gap", "method": {"name": "HSE06, without phonons or spin–orbit coupling, but for the values that name the coupling", "program": "dft", "known_error": "In our tests on ten halides of Tl or Pb, HSE06 without spin–orbit coupling missed the measured gap by 0.3 eV on average, either way."}, "notes": ["The change that spin–orbit coupling makes to the gap is from HSE06 made self-consistent with it.", "In our tests on five halides of Tl or Pb, HSE06's gap with the coupling was 0.4 to 1.0 eV narrower than the measured one.", "Coordinates of k are in the reciprocal axes of the conventional cell."], "structure": {"cell": {"a": 8.081, "b": 13.973, "c": 8.071, "beta": 109.43}, "sites": [["K", "2a", 0, 0, 0], ["Tl", "2d", 0, 0.5, 0.5], ["Tl", "4g", 0, 0.3341, 0], ["Tl", "4h", 0, 0.1684, 0.5], ["Br", "4i", 0.2439, 0, 0.7492], ["Br", "8j", 0.2455, 0.1642, 0.2455]], "relaxed_in": "r²SCAN+rVV10", "starting_structure": "a calculated one from the Alexandria database"}, "values": {"band_gap_eV": 3.18, "gap_type": "indirect, but nearly direct", "valence_top_at": "zone-boundary point k = (0, 1, 0)", "conduction_bottom_at": "zone-boundary point k = (0.5, 0.5, −0.5)", "least_direct_gap_eV": 3.2, "least_direct_gap_at": "zone-boundary point k = (0, 1, 0)", "band_gap_with_spin_orbit_eV": 2.93, "least_direct_gap_with_spin_orbit_eV": 2.94}, "ground_state": {"method": "r²SCAN+rVV10", "program": "dft", "energy_above_hull_meV_per_atom": 28, "band_gap_eV": 2.75, "band_gap_with_spin_orbit_eV": 2.49, "magnetic_order": "none"}, "run_times": {"this_property": ["HSE06 single point with band energies (12 atoms, 3×3×3 k-mesh, bands at 5 k-points): 1.7 min on 16 vCPUs (AMD EPYC).", "HSE06 single point (12 atoms, 8 k-points): 18 s on 16 vCPUs (AMD EPYC).", "HSE06+SOC single point (12 atoms, 8 k-points): 3.1 min on 16 vCPUs (Intel Xeon).", "Together these used 82 vCPU-minutes."]}}